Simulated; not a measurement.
{"formula": "CsDyZnTe3", "space_group": "Cmcm", "property": "dielectric response", "method": {"name": "r²SCAN perturbation theory for the field, and r²SCAN+rVV10 finite displacements for the vibrations, at 0 K", "program": "our DFT code", "known_error": "In our tests against measurements, in r²SCAN, electronic permittivities of main-group and closed-shell compounds were typically 4% too high (65 crystals), and static ones under 20 were 4% off (85, mostly measured at room temperature), but no tested crystal had 4f in the core without being an oxide."}, "notes": ["The indices and the reflectance, at normal incidence, hold well below the gap and above the vibrations, and the polarisability is by Clausius and Mossotti's relation. A single permittivity is a mean over directions, and the single index and the reflectance follow from the mean electronic permittivity. The principal indices are listed lowest first, and the birefringence is their spread.", "Tensors have x along a and y in the plane of a and b, and a Born tensor is that of the atom at its site's listed position, with a row for each direction of the field. An element's sites are numbered in the structure's order.", "The listed frequencies are harmonic, at Γ and transverse, with each degenerate set given once. Stability away from Γ wasn't calculated.", "The values leave out spin–orbit coupling.", "The remaining notes are on the crystal's structure and ground state.", "Dy is calculated as trivalent, with its 4f electrons held in the core, so their moment and levels are left out. Its PAW file is pslibrary's, regenerated with an added f projector that was set by agreement with VASP.", "The gap in r²SCAN+rVV10 is typically 20 to 30% too narrow, by our tests.", "With spin–orbit coupling a gap in r²SCAN+rVV10 is usually too narrow, so it needn't be nearer the real one than the gap without.", "The ground state's values with spin–orbit coupling are our DFT code's without it, plus the changes that VASP finds in r²SCAN, since our DFT code can't add it with our PAW files that hold 4f electrons in the core."], "caution": "The crystal's structure or ground state is in some doubt; see the notes after the results.", "structure": {"cell": {"a": 4.376, "b": 16.74, "c": 11.604}, "sites": [["Cs", "4c", 0, 0.2556, 0.25], ["Dy", "4a", 0, 0, 0], ["Zn", "4c", 0, 0.5402, 0.25], ["Te", "4c", 0, 0.9419, 0.25], ["Te", "8f", 0, 0.377, 0.557]], "relaxed_in": "r²SCAN+rVV10", "starting_structure": "a measured one from the Crystallography Open Database"}, "values": {"static_permittivity": 11.5, "electronic_permittivity": 6.13, "ionic_permittivity": 5.39, "refractive_index": 2.48, "principal_refractive_indices": [2.191, 2.605, 2.608], "birefringence": 0.417, "reflectance_below_the_gap": 0.18, "electronic_polarisability_Å3_per_formula_unit": 32.0, "static_permittivity_tensor": [[13.6, 0, 0], [0, 7.14, 0], [0, 0, 13.8]], "electronic_permittivity_tensor": [[6.79, 0, 0], [0, 4.8, 0], [0, 0, 6.8]], "born_charges_e": [{"site": "Cs", "mean": 1.43, "tensor": [[1.1, 0, 0], [0, 1.93, 0], [0, 0, 1.27]]}, {"site": "Dy", "mean": 3.6, "tensor": [[4.52, 0, 0], [0, 1.63, 0.45], [0, 0.5, 4.64]]}, {"site": "Zn", "mean": 1.54, "tensor": [[1.98, 0, 0], [0, 0.75, 0], [0, 0, 1.89]]}, {"site": "Te1", "mean": -2.23, "tensor": [[-2.28, 0, 0], [0, -1.13, 0], [0, 0, -3.29]]}, {"site": "Te2", "mean": -2.17, "tensor": [[-2.66, 0, 0], [0, -1.59, 0.07], [0, 0.12, -2.26]]}], "infrared_active_frequencies_cm-1": [28, 54, 59, 60, 63, 67, 70, 99, 105, 122, 125, 126, 138, 143, 183, 189], "permittivity_that_each_adds": [0.09, 0.0, 0.01, 0.07, 0.0, 0.9, 0.58, 0.0, 1.73, 0.02, 0.9, 0.48, 0.33, 0.1, 0.09, 0.1], "other_optical_frequencies_cm-1": [39, 42, 45, 48, 61, 63, 66, 93, 96, 104, 109, 116, 124, 126, 137, 163, 189], "highest_polar_longitudinal_frequency_cm-1": 197}, "ground_state": {"method": "r²SCAN+rVV10", "program": "our DFT code", "energy_above_hull_meV_per_atom": 0, "magnetic_order_without_4f_moments": "none"}, "notes_on_the_results": {"notes": ["Of the 5.39 that the ions add to the mean permittivity, 1.73 comes from the vibration at 105 cm⁻¹ (kinetic energy 50% Te and 48% Dy), 0.90 from that at 67 cm⁻¹ (48% Te, 31% Dy and 15% Zn) and 0.90 from that at 125 cm⁻¹ (46% Dy, 42% Te and 12% Zn). The polar vibrations' mean frequency, weighted by what each adds and taken over inverse squares, is 93 cm⁻¹. That leaves out those under 59 cm⁻¹, which together add only 0.09.", "The lowest optical vibration's kinetic energy is 39% Te, 30% Dy and 30% Cs, and the highest one's 64% Zn and 28% Te.", "The structure's symmetry forbids piezoelectricity.", "The remaining notes are on the crystal's structure and ground state.", "The ground state's band edges weren't searched for again with spin–orbit coupling, so its gap with that may be too wide."]}, "run_times": {"this_property": ["Our DFT code, r²SCAN+rVV10 finite-difference Γ-point phonons with their ground state (12 atoms, 48 k-points): 6.6 min on 16 vCPUs (AMD EPYC).", "Our DFT code, r²SCAN DFPT permittivity and Born charges with their ground state (12 atoms, 48 k-points, 768-point k-mesh for the field's response in a reduced basis): 4.0 min on 16 vCPUs (AMD EPYC).", "Together these used 2.8 vCPU-hours."]}}